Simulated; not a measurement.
{"formula": "SrMn2O6", "space_group": "P-31m", "property": "magnetic moments under pressure", "method": {"name": "r²SCAN+U (U = 1.7 eV on Mn), from cells of slightly less and more volume with the shape and atoms relaxed, at 0 K", "program": "dft", "known_error": "In our tests of r²SCAN on three strongly magnetic metals, the net moment's fall with pressure was within 12% of the measured one in two of them, but three times too small in YFe₂, and in 29 crystals whose d ln m/d ln V was 1 or more, another meta-GGA found no magnetic order in half, and typically differed by a factor of two in the rest."}, "notes": ["The remaining notes are on the crystal's structure and ground state.", "r²SCAN+U can choose the wrong magnetic order, or give one to a crystal that really has none."], "caution": "The crystal's structure or ground state is in some doubt; see the notes after the results.", "structure": {"cell": {"a": 4.909, "c": 5.413}, "sites": [["Sr", "1a", 0, 0, 0], ["Mn", "2d", "1/3", "2/3", 0.5], ["O", "6k", 0.3866, 0, 0.3046]], "relaxed_in": "r²SCAN+U (U = 1.7 eV on Mn)", "starting_structure": "a calculated one from the Open Quantum Materials Database"}, "values": {"log_moment_slope_with_log_volume": 0.95, "hydrostatic_bulk_modulus_GPa": 96.3}, "ground_state": {"method": "r²SCAN+U", "program": "dft", "energy_above_hull_meV_per_atom": 164, "magnetic_order": "ferromagnetic"}, "notes_on_the_results": {"notes": ["With 2% less and more volume (steps of 0.02 in ln V), and the shape and atoms relaxed, in the same magnetic order, the pressure changes by +2.01 and −1.84 GPa, which is a bulk modulus of 96.3 GPa. Each 1% of volume changes a by 0.18% and c by 0.65%.", "The integral of the spin density's size, which is 0.75 μB per atom, changes by −1.89% when squeezed and by +1.92% when stretched, so d ln m/d ln V is 0.95. The net moment doesn't change.", "The remaining notes are on the crystal's structure and ground state.", "The gap depends on the magnetic order: on the k-points of the final runs in r²SCAN+U, an order with opposed spins at +5.9 meV per Mn has a gap of about 0.6 eV, where the given order has none.", "The Mn ions lie on a symmetry axis and, by a rough count from the net moment, may have their d level partly filled, and no run started from a Jahn–Teller distortion that alternates from ion to ion. So r²SCAN+U could have missed a gap that needs such a distortion, or an order of the orbitals or charges.", "The crystal comes out as a metal with its U, which suits insulators: a U favours moments, and an order of charges or orbitals that would open a gap can be missed."]}, "run_times": {"this_property": ["r²SCAN+U relaxation in a fixed cell, 5 runs (9 atoms, 900 k-points, spin-polarised): from 9 s (1 step) to 22 s (3 steps) on 16 vCPUs (AMD EPYC), summing to 81 s."]}}